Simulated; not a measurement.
{"formula": "NaGdTe2", "space_group": "R-3m", "property": "Bader charges", "method": {"name": "r²SCAN+rVV10, with Bader's analysis of the density", "program": "our DFT code", "known_error": "In our tests on over 100 crystals, our DFT code's and VASP's mean charges of an element differed by 0.01 e in the median, and by about 0.3 e at most, in perchlorates, where our DFT code's match a calculation with all the electrons."}, "notes": ["A Bader charge is not an oxidation state: in a salt it's usually smaller, and in an alloy it also counts how the atoms share the space.", "Our own script averages the atoms' charges, and gives any maximum of the density on a bond between two like atoms of a non-metal or metalloid to those atoms.", "The values leave out spin–orbit coupling.", "The remaining notes are on the crystal's structure and ground state.", "The gap in r²SCAN+rVV10 is typically 20 to 30% too narrow, by our tests.", "With spin–orbit coupling a gap in r²SCAN+rVV10 is usually too narrow, so it needn't be nearer the real one than the gap without.", "r²SCAN+rVV10 can choose the wrong magnetic order, or give one to a crystal that really has none."], "values": {"mean_charges_e": {"Na": 0.86, "Gd": 1.77, "Te": -1.31}, "mean_basin_volumes_Å3": {"Na": 10.1, "Gd": 18.8, "Te": 48.8}}, "structure": {"cell": {"a": 4.438, "c": 22.241}, "sites": [["Na", "3a", 0, 0, 0], ["Gd", "3b", 0, 0, 0.5], ["Te", "6c", 0, 0, 0.2459]], "relaxed_in": "r²SCAN+rVV10", "starting_structure": "a calculated one from the Alexandria database"}, "ground_state": {"method": "r²SCAN+rVV10", "program": "our DFT code", "energy_above_hull_meV_per_atom": 0, "magnetic_order": "antiferromagnetic"}, "run_times": {"this_property": ["Our DFT code, r²SCAN+rVV10 single point with Bader charges (8 atoms, 196 k-points, spin-polarised): 48 s on 16 vCPUs (Intel Xeon)."]}}